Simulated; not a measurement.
{"formula": "Nb2V3Ni", "space_group": "P6_3/mmc", "property": "relaxed structure and formation energy", "method": {"name": "r²SCAN", "program": "our DFT code", "known_error": "On alloys and other crystals with few anions or none in our tests, it missed measured formation enthalpies by 0.05 eV per atom and volumes by 1.5% on average. Its competing phases and elements may have used any of our builds. Put on one zero, their energies agreed within 0.13 meV per atom in nine of ten, but about one magnetic run in fifty ended in another state."}, "notes": ["A learned potential took the relaxation's first steps, and DFT finished it. No distortion of lower symmetry was looked for, except any that an order of spins or orbitals brings, so the crystal may be unstable against one.", "The hull is built from a list of measured and predicted phases of these elements, in the same method. Most of those were relaxed by a learned potential and then loosely by DFT, which in a few left the potential's cell as it was.", "In our tests the cohesive energies of 22 transition metals missed by 0.4 eV per atom on average, and a compound carries its elements' errors in proportion.", "The states at the Fermi level are averaged over about 0.1 eV.", "The formation energy is relative to bcc Nb, bcc V and ferromagnetic fcc Ni.", "Our list of phases has no other structure of this formula, so none was compared."], "structure": {"cell": {"a": 4.93, "c": 8.249}, "sites": [["Nb", "4f", "1/3", "2/3", 0.0583], ["V", "6h", 0.8297, 0.6594, 0.25], ["Ni", "2a", 0, 0, 0]], "relaxed_in": "r²SCAN", "before_relaxation": {"source": "a guess, made by putting other elements into another crystal's structure, and relaxing or resizing it with learned potentials", "space_group": "P6_3/mmc", "cell": {"a": 4.945, "c": 8.23}, "sites": [["Nb", "4f", "1/3", "2/3", 0.0591], ["V", "6h", 0.8296, 0.6592, 0.25], ["Ni", "2a", 0, 0, 0]]}}, "values": {"formation_energy_eV_per_atom": -0.121, "energy_above_hull_meV_per_atom": 23, "cohesive_energy_eV_per_atom": 5.38, "band_gap_eV": 0.0, "states_at_fermi_level_per_eV_per_atom": 1.09, "unenhanced_sommerfeld_coefficient_mJ_per_K2_per_mol_of_atoms": 2.57, "density_g_per_cm3": 7.6, "volume_Å3_per_atom": 14.47, "magnetic_order": "none", "dimensions_of_bonding": 3, "is_polar": false, "nearest_neighbours_Å": {"V–V": 2.41, "V–Ni": 2.52, "Nb–Ni": 2.89}, "neighbours": {"Nb": "3 Ni at 2.89 Å, 9 V (3 at 2.90 and 6 at 2.93 Å) and 4 Nb (3 at 3.00 and 1 at 3.16 Å)", "V": "4 V (2 at 2.41 and 2 at 2.52 Å), 2 Ni at 2.52 Å and 6 Nb (2 at 2.90 and 4 at 2.93 Å) [icosahedron]", "Ni": "6 V at 2.52 Å and 6 Nb at 2.89 Å [icosahedron]"}, "lowest_mixture_of_other_formulas": [{"formula": "Nb8V13Ni3", "space_group": "Pmm2", "share_of_atoms": 0.667, "formation_energy_eV_per_atom": -0.132, "structure_is_from": "our own calculations"}, {"formula": "Nb4V5Ni3", "space_group": "P-6m2", "share_of_atoms": 0.333, "formation_energy_eV_per_atom": -0.167, "structure_is_from": "our own calculations"}], "energy_above_that_mixture_meV_per_atom": 23}, "repeats": [{"of": "relaxation and ground state", "report": ["VASP relaxed Nb₂V₃Ni again in r²SCAN, from our DFT code's structure but with its own starting spins, with VASP's own PAW files and energies of the elements. Our DFT code's values are in brackets.", "It has space group P6_3/mmc, with a = 4.932 Å (4.930 Å), c = 8.244 Å (8.249 Å), and no atom shifted by more than 0.003 Å within the cell.", "Formation energy: −0.122 eV per atom (−0.121).", "Volume: 14.47 Å³ per atom (14.47).", "Gap: 0.00 eV (0.00)."], "run_times": {"this_calculation": ["The learned potential PET-OMat, finite-difference Hessian to precondition DFT's relaxation (12 atoms): 11 s on 4 vCPUs (AMD EPYC)."]}}], "notes_on_the_results": {"notes": ["The relaxed crystal is itself among the listed phases, one built by analogy with a form of Nb₂Mn₃Ni.", "No lower state came from starting with parallel or opposed spins."]}, "run_times": {"relaxation_and_ground_state": ["The learned potential PET-OMat, first guess at the structure, which DFT may not use (12 atoms): 11 s on 4 vCPUs (AMD EPYC).", "Our DFT code, r²SCAN single point, 8 runs (12 atoms): from 8 s (245 k-points, light settings) to 23 s (245 k-points, spin-polarised, light settings) on 4 vCPUs (AMD EPYC), summing to 2.0 min.", "Our DFT code, r²SCAN single point, 4 runs (spin-polarised, light settings): from 10 s (12 atoms, 245 k-points) to 32 s (24 atoms, 120 k-points) on 16 vCPUs (AMD EPYC), summing to 87 s.", "Our DFT code, r²SCAN relaxation (12 atoms, 320 k-points, 5 steps): 9 s on 16 vCPUs (AMD EPYC).", "Our DFT code, r²SCAN single point with band energies (12 atoms, 320 k-points, bands at 125 k-points): 10 s on 16 vCPUs (AMD EPYC).", "Together these used 37 vCPU-minutes."]}}